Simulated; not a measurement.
{"material": "a (100) superlattice of anatase TiO₂ and GeO₂, with 2 and 1 planes of cations in turn, stress-free", "wanted": "its permittivity, soft modes and gap, as a capacitor's dielectric", "series": ["a (100) superlattice of anatase TiO₂ and GeO₂, stress-free: the number of planes of each changes", "a (100) superlattice of anatase TiO₂ and another oxide, with 2 and 1 planes of cations in turn, stress-free: that oxide changes", "a (hkl) superlattice of anatase TiO₂ and GeO₂, with 2 and 1 planes of cations in turn, stress-free: the layers' plane changes"], "method": "Plane-wave PAW DFT in VASP 6.6.1 (a patched build, r10), at 0 K and without spin, in a neutral periodic cell, Ti₈Ge₄O₂₄. It has a cutoff of 600 eV, mostly the GW potentials, a correction for Pulay stress, and 8 k-points, moved a quarter of a step off Γ. The learned potential PET-MAD searched for distortions from 34 shaken starts, and PBEsol relaxed its lowest minimum. Each functional relaxed the atoms and the lattice itself, and went on downhill wherever a vibration at Γ was unstable, alone or with a strain, whose stiffness was taken from the learned potential. So only distortions with this cell's period were tried. Force constants are by central differences: along all 105 directions in PBEsol, and along the soft and polar ones (13 in r²SCAN+rVV10 and 14 in the LDA) in the others, with PBEsol's between the rest. Optical permittivities and Born charges are by perturbation theory, which VASP doesn't have for meta-GGAs. So each permittivity that is labelled r²SCAN+rVV10 has that functional's structure and forces, but PBEsol's optical part and Born charges on that structure. For fields of 1 MV/cm, the atoms are relaxed at fixed strain under the field's forces on their zero-field Born charges, with the symmetry that the field leaves. Gaps are on a finer mesh through Γ. A hybrid's is for the r²SCAN+rVV10 structure, as PBEsol's gap there plus the hybrid's change from it on a coarse mesh. The dielectric-dependent hybrid is PBE0 with its share of exact exchange set to 1 over PBEsol's mean optical permittivity there. In r²SCAN+rVV10 the force on an atom of Ge has a numerical ripple as it crosses the real-space grid. That was measured by sliding the whole crystal rigidly, at one k-point, and taken off the force constants, though some of it remains in the structure and in the values in a field. ", "definitions": "Permittivities are relative and at fixed strain, for one domain with classical ions at 0 K, and have no part from moving walls, hopping defects or carriers. a, b and c are the conventional axes of the ideal anatase structure, as this cell deforms them. Where it shears them, values along a, b and c are along the three perpendicular directions that lie nearest to them. A mean is a third of the trace. A numerical range is for every force constant being 0.1 eV/Å² stiffer or softer, and a permittivity is given as over a value where a direction that carries a dipole is too flat to resolve. The permittivity between two fields is the change in electric displacement over the change in field, each applied to the relaxed cell. An axis's soft mode is the lowest transverse vibration that gives at least a tenth of the ions' permittivity along it, or else the one that gives most. Where several give about a tenth, a slight change in the forces can change which that is. A negative frequency is an imaginary one. A polar distortion is one that allows a polarisation which the ions on their ideal sites wouldn't, and may be only a dopant's off-centring. Shifts are from the nearest ideal sites, less the anions' mean shift. Their polarisation has no part from the electrons, and includes that of the atoms that move around a dopant or vacancy, which isn't ferroelectricity. Space groups hold within 0.012 Å, and coordinations are Hoppe's effective ones. A cell's framework is the bonds of the cations on Ti's sites, up to 1.3 times each one's mean length. The cell counts as its phase while it keeps most of the ideal framework's bonds, gains few others, and keeps roughly its shape, so it may be tilted, distorted, or rebuilt around a dopant.", "known_errors": ["Against measurements, where the first method is judged by marks that were set beforehand. In these checks alone, a cell with any polar distortion counts as having a 1/ε of 0, since none of the measured crystals is ferroelectric.", "1/ε of rutile, anatase, SnO₂ and GeO₂ at room temperature, in r²SCAN+rVV10, PBEsol and the LDA: 7 values are off by a mean 27%, 31% and 21%, or with signs −23%, −31% and −19% (mark 20%). That misses.", "1/ε of rutile, titanates and BaZrO₃ under 50 K, in r²SCAN+rVV10, PBEsol and the LDA: 6 values are off by a mean 32%, 49% and 31%, or with signs −27%, −49% and −2.7% (mark 20%). That misses.", "1/ε between undoped oxides or their axes, in r²SCAN+rVV10, PBEsol and the LDA: 20 changes are off by 23%, 24% and 26% of their mean size (mark 50%); the sign is right in 20, 20 and 20 of 20 (mark 80%). That passes. Scored again afterwards, with each polar cell's own permittivity: 20 changes are off by 24%, 26% and 26% of their mean size; the sign is right in 20, 19 and 20 of 20.", "SrTiO₃'s permittivity between ±1 MV/cm at room temperature, from a fit that is probably extrapolated, and which of two directions in rutile a field lowers more, in r²SCAN+rVV10, PBEsol and the LDA: 1 value is off by 39%, 54% and 17%, or with signs 39%, 54% and 17% (mark 30%); the sign is right in 1, 1 and 1 of 1 (mark 100%). That misses.", "Undoped oxides' soft modes at room temperature, in r²SCAN+rVV10, PBEsol and the LDA: 11 values are off by a mean 17%, 27% and 15%, or with signs −14%, −27% and −9% (mark 15%). That misses.", "Undoped oxides' lattice constants at room temperature, in r²SCAN+rVV10, PBEsol and the LDA: 12 values are off by a mean 0.2%, 0.3% and 1.2%, or with signs −0.2%, −0.3% and −1.2% (mark 0.5%). That passes.", "Undoped oxides' optical permittivity, which for the first method is PBEsol's on its structure, in r²SCAN+rVV10, PBEsol and the LDA: 7 values are off by a mean 15%, 16% and 15%, or with signs 15%, 16% and 15% (mark 10%). That misses.", "Undoped oxides' gaps, mostly optical ones, in HSE06, the dielectric-dependent hybrid, r²SCAN+rVV10, PBEsol and the LDA: 18 values are off by a mean 8%, 6%, 29%, 42% and 40%, or with signs −2.6%, 3.0%, −29%, −42% and −40% (mark 10%); 11 changes are off by 38%, 20%, 38%, 48% and 43% of their mean size (mark 50%); the sign is right in 10, 11, 10, 9 and 10 of 11 (mark 80%). That passes.", "No superlattice has a check against measurements.", "A ferroelectric cell's permittivity is that of one frozen domain. So a dopant or strain that makes it more polar can lower it here, and yet raise it at room temperature, by bringing the Curie point nearer. No such permittivity has a check against measurements.", "A finer k-mesh moved a soft mode's force constant by up to 0.1 eV/Å² in rutile, anatase and SrTiO₃, which is about 3% of a permittivity of 100, and 30% of one of 1,000. Equivalent axes can differ by as much. Four cases were repeated whole on finer meshes, which moved their gaps by under 1%.", "In the first 63 repeats in Quantum ESPRESSO, with other potentials, PBEsol's 1/ε differed by a median 3%. Soft crystals differed more: KTaO₃'s permittivity was about 330 here and 2,500 there, and BaO's 109 and 75.", "The learned potential slightly favours polar forms. Of the first 135 cells that were searched again from another seed, two ended lower, by 1 and 4 meV per formula unit. "], "static_permittivity_normal_to_the_layers": {"r²SCAN+rVV10": 30.0, "PBEsol": 32.6, "LDA": 29.4}, "static_permittivity_along_a_b_c": {"r²SCAN+rVV10": [30.0, 32.9, 20.3], "PBEsol": [32.6, 35.2, 21.1], "LDA": [29.4, 30.8, 19.9]}, "mean_static_permittivity": {"r²SCAN+rVV10": 27.7, "PBEsol": 29.6, "LDA": 26.7}, "optical_permittivity_along_a_b_c": {"PBEsol on the r²SCAN+rVV10 structure": [5.8, 5.79, 5.54], "PBEsol": [5.79, 5.76, 5.54], "LDA": [5.77, 5.77, 5.51]}, "normal to the layers": {"static_permittivity's_numerical_range": {"r²SCAN+rVV10": [29.7, 30.4], "PBEsol": [32.1, 33.0], "LDA": [29.0, 29.8]}, "permittivity_between_fields_of_±1_MV_per_cm": {"r²SCAN+rVV10": 30.0, "PBEsol": 32.5, "LDA": 29.2}, "polarisation_gained_in_each_field_uC_per_cm2": {"r²SCAN+rVV10": [2.57, 2.57], "PBEsol": [2.79, 2.79], "LDA": [2.5, 2.5]}, "energy_stored_in_each_field_J_per_cm3": {"r²SCAN+rVV10": [1.28, 1.28], "PBEsol": [1.39, 1.39], "LDA": [1.24, 1.24]}}, "soft_mode_along_a_b_c_per_cm": {"r²SCAN+rVV10": [191, 286, 151], "PBEsol": [180, 273, 144], "LDA": [185, 287, 149]}, "its_share_of_the_ions'_permittivity": {"r²SCAN+rVV10": [0.22, 0.67, 0.14], "PBEsol": [0.26, 0.67, 0.14], "LDA": [0.24, 0.62, 0.11]}, "the_cell's_lowest_and_highest_optical_vibration_per_cm": {"PBEsol": [104, 810]}, "gap_eV": {"r²SCAN+rVV10": 2.86, "PBEsol": 2.45, "LDA": 2.43, "HSE06": 4.07, "dielectric-dependent hybrid": 4.09}, "dielectric-dependent_hybrid's_share_of_exact_exchange": 0.175, "space_group": {"r²SCAN+rVV10": "Imma", "PBEsol": "Imma", "LDA": "Imma"}, "a_b_c_A": {"r²SCAN+rVV10": [3.728, 3.77, 9.419], "PBEsol": [3.728, 3.774, 9.464], "LDA": [3.698, 3.742, 9.39]}, "angles_deg": {"r²SCAN+rVV10": [90.0, 90.0, 90.0], "PBEsol": [90.0, 90.0, 90.0], "LDA": [90.0, 90.0, 90.0]}, "volume_per_formula_unit_A3": {"r²SCAN+rVV10": 33.09, "PBEsol": 33.29, "LDA": 32.48}, "mean_polar_shift_of_Ti_along_a_b_c_A": {"r²SCAN+rVV10": [0.0, 0.0, 0.0], "PBEsol": [0.0, 0.0, 0.0], "LDA": [0.0, 0.0, 0.0]}, "what_explains_them_in_r²SCAN+rVV10": {"by_element": {"Ti": {"mean_bond_A": 1.937, "shortest_bond_A": 1.882, "coordination": 5.9, "largest_shift_A": 0.02, "mean_PBEsol_born_charge_along_a_b_c_e": [5.72, 6.3, 5.32]}, "Ge": {"mean_bond_A": 1.9, "shortest_bond_A": 1.859, "coordination": 6.0, "largest_shift_A": 0.03, "mean_PBEsol_born_charge_along_a_b_c_e": [5.19, 4.32, 4.3]}, "O": {"largest_shift_A": 0.13, "mean_PBEsol_born_charge_along_a_b_c_e": [-2.77, -2.82, -2.49]}}, "framework's_bonds": {"ideal": 72, "lost": 0, "new": 0}, "valence_edge": {"over_the_mean_potential_at_the_oxygen_cores_eV": 122.39, "elements'_shares": {"O": 0.99}}, "conduction_edge": {"over_the_mean_potential_at_the_oxygen_cores_eV": 125.25, "elements'_shares": {"Ti": 0.94, "O": 0.06}}}, "changes": {"from": "anatase TiO₂, stress-free", "1000 over the mean static permittivity": {"r²SCAN+rVV10": 15.1, "PBEsol": 14.5, "LDA": 15.1, "methods_agree_on_the_sign": "yes"}, "the gap, in eV": {"r²SCAN+rVV10": 0.31, "PBEsol": 0.31, "LDA": 0.32, "HSE06": 0.38, "dielectric-dependent hybrid": 0.59, "methods_agree_on_the_sign": "yes"}}, "r²SCAN+rVV10_structure": {"cell_A": [[0.0, 7.539, 0.0], [5.592, -1.885, 4.709], [5.592, -1.885, -4.709]], "fractional_positions": {"Ti": "0.0005 0.0022 0.9997; 0.5005 0.0022 0.9997; 0.2505 0.2497 0.7522; 0.7505 0.2497 0.7522; 0.0829 0.9145 0.4170; 0.3329 0.6670 0.6645; 0.5829 0.9145 0.4170; 0.8329 0.6670 0.6645", "Ge": "0.1667 0.3370 0.3297; 0.4167 0.5797 0.0870; 0.6667 0.3370 0.3297; 0.9167 0.5797 0.0870", "O": "0.0831 0.1299 0.2025; 0.5831 0.1299 0.2025; 0.9971 0.2023 0.7863; 0.0002 0.7868 0.2141; 0.4971 0.2023 0.7863; 0.2502 0.4641 0.5368; 0.2471 0.0363 0.9523; 0.1667 0.1396 0.5271; 0.1667 0.5371 0.1296; 0.4167 0.3796 0.2871; 0.5002 0.7868 0.2141; 0.7502 0.4641 0.5368; 0.7471 0.0363 0.9523; 0.6667 0.1396 0.5271; 0.6667 0.5371 0.1296; 0.9167 0.3796 0.2871; 0.0862 0.7144 0.6304; 0.4167 0.7771 0.8896; 0.3331 0.4525 0.8799; 0.3362 0.8804 0.4644; 0.5862 0.7144 0.6304; 0.9167 0.7771 0.8896; 0.8331 0.4525 0.8799; 0.8362 0.8804 0.4644"}}, "run_times": ["a search with the learned potential PET-MAD, 3 runs (24 to 36 atoms): 45 to 81 s each on 16 vCPUs (AMD EPYC).", "PBEsol relaxation in VASP, 2 runs (36 atoms): 207 to 304 s each on 32 vCPUs (AMD EPYC, Intel Xeon).", "PBEsol forces on displaced atoms in VASP, 2 runs (36 atoms): 968 to 1,169 s each on 32 vCPUs (AMD EPYC, Intel Xeon).", "r²SCAN+rVV10 relaxation in VASP, 2 runs (36 atoms): 573 to 1,214 s each on 32 vCPUs (AMD EPYC).", "PBEsol permittivity and Born charges by perturbation theory in VASP, 2 runs (36 atoms): 1,412 to 1,464 s each on 32 vCPUs (AMD EPYC, Intel Xeon).", "r²SCAN+rVV10 forces on displaced atoms in VASP, 2 runs (36 atoms): 1,035 to 1,188 s each on 32 vCPUs (AMD EPYC, Intel Xeon).", "r²SCAN+rVV10 forces on a crystal that slides across the grid in VASP, 4 runs (24 to 36 atoms): 154 to 677 s each on 16 vCPUs (Intel Xeon).", "r²SCAN+rVV10 relaxation under constant forces in VASP (36 atoms): 697 s on 32 vCPUs (AMD EPYC).", "r²SCAN+rVV10 levels on a fine mesh in VASP (36 atoms): 519 s on 32 vCPUs (Intel Xeon).", "PBEsol relaxation under constant forces in VASP (36 atoms): 212 s on 32 vCPUs (Intel Xeon).", "PBEsol levels on a fine mesh in VASP, 2 runs (36 atoms): 241 to 261 s each on 32 vCPUs (Intel Xeon).", "LDA relaxation in VASP (36 atoms): 315 s on 32 vCPUs (AMD EPYC).", "LDA forces on displaced atoms in VASP, 2 runs (36 atoms): 184 to 708 s each on 32 vCPUs (AMD EPYC, Intel Xeon).", "LDA permittivity and Born charges by perturbation theory in VASP (36 atoms): 1,386 s on 32 vCPUs (AMD EPYC).", "LDA relaxation under constant forces in VASP (36 atoms): 150 s on 32 vCPUs (Intel Xeon).", "LDA levels on a fine mesh in VASP (36 atoms): 416 s on 32 vCPUs (AMD EPYC).", "HSE06 single point in VASP, 3 runs (24 to 36 atoms): 485 to 742 s each on 32 vCPUs (AMD EPYC, Intel Xeon).", "dielectric-dependent hybrid single point in VASP (36 atoms): 782 s on 32 vCPUs (AMD EPYC).", "PBEsol relaxation in VASP, 4 runs (24 atoms): 164 to 215 s each on 16 vCPUs (AMD EPYC, Intel Xeon).", "PBEsol forces on displaced atoms in VASP, 2 runs (24 atoms): 558 to 584 s each on 16 vCPUs (AMD EPYC).", "r²SCAN+rVV10 relaxation in VASP, 4 runs (24 atoms): 640 to 1,412 s each on 16 vCPUs (AMD EPYC, Intel Xeon).", "PBEsol permittivity and Born charges by perturbation theory in VASP, 2 runs (24 atoms): 895 to 937 s each on 16 vCPUs (AMD EPYC).", "r²SCAN+rVV10 forces on displaced atoms in VASP, 3 runs (24 atoms): 676 to 924 s each on 16 vCPUs (AMD EPYC).", "LDA relaxation in VASP, 2 runs (24 atoms): 190 to 311 s each on 16 vCPUs (AMD EPYC, Intel Xeon).", "LDA forces on displaced atoms in VASP, 2 runs (24 atoms): 302 to 407 s each on 16 vCPUs (AMD EPYC).", "PBEsol levels on a fine mesh in VASP, 2 runs (24 atoms): 126 to 258 s each on 16 vCPUs (AMD EPYC, Intel Xeon)."]}